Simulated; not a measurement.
{"formula": "SrInTaO5", "space_group": "C2/c", "property": "large polarons", "method": {"name": "r²SCAN, by Fröhlich's model and Feynman's solution of it, from the band masses, the Born charges and the vibrations at Γ", "program": "dft", "known_error": "In our tests on six simple semiconductors and halides, the electrons' coupling lay within 20% of the value that follows from measurements in five (listed by Devreese, arXiv:cond-mat/0004497) and was half of it in CuCl (whose measured phonon we took from memory), and holes, edges of d or f bands and compounds of Pb, Bi or Po weren't tested."}, "notes": ["Spin–orbit coupling is left out. Where an edge is made of the levels of In or Ta, other than s levels, it can change that carrier's mass severalfold, and the other values change with the mass.", "Masses are in electron masses, at the polar phonons' energy from each band edge, and α is the Fröhlich coupling. The model leaves out short-range forces, which can trap a carrier whatever its α.", "Here k is in the reciprocal vectors of the cell that is given.", "The remaining notes are on the crystal's structure and ground state.", "In a wide-gap oxide of Ti, V, Nb, Ta, Mo or W, the gap in r²SCAN is typically 0 to 15% below the measured edge of absorption, by our tests."], "caution": "Some of these results are doubtful; see the notes after them.", "structure": {"cell": {"a": 7.091, "b": 9.601, "c": 7.678, "beta": 113.99}, "sites": [["Sr", "4e", 0, 0.3234, 0.25], ["In", "4e", 0, 0.6885, 0.25], ["Ta", "4a", 0, 0, 0], ["O", "4e", 0, 0.0516, 0.25], ["O", "8f", 0.0956, 0.196, 0.5801], ["O", "8f", 0.2068, 0.4515, 0.9198]], "relaxed_in": "r²SCAN", "starting_structure": "a guess, made by putting other elements into a known structure and scaling its cell"}, "values": {"electron_frohlich_coupling": 2.64, "electron_polaron_binding_meV": 149, "electron_polaron_mass_m_e": 0.8, "hole_frohlich_coupling": 6.37, "hole_polaron_binding_meV": null, "hole_polaron_mass_m_e": null, "mean_longitudinal_polar_phonon_meV": 55}, "ground_state": {"method": "r²SCAN", "program": "dft", "energy_above_hull_meV_per_atom": 105, "magnetic_order": "none"}, "notes_on_the_results": {"notes": ["ε∞ is 3.98 and ε₀ is 65.2, and 1/ε∞ − 1/ε₀, as a mean over directions, is 0.227. The longitudinal polar modes that screen most lie between 17 and 94 meV. One mean stands for them only roughly.", "Electrons, at Γ: the conductivity mass is 0.47, and α uses ⟨√m⟩² = 0.47. Summed over the polar modes, α is 2.64, and with a mean phonon of 55 meV the length √(ħ/2mω) is 12.1 Å. The polaron is bound by 149 meV, and its mass is 0.80.", "Holes, at a point near k = (0.29, 0, −0.15): the conductivity mass is 2.5, and α uses ⟨√m⟩² = 2.8. Summed over the polar modes, α is 6.37, and with a mean phonon of 54 meV the length √(ħ/2mω) is 5.0 Å. The polaron is bound by 392 meV, and its mass is 44. With the band's anisotropy, the coupling is taken to add to the polaron's mass as α = 7.27 would in a round band. By direction and band, the masses run from about 1.4 to 6.3 or more, so one mass stands for them only roughly. The polaron's binding and mass count as no value, since so strongly coupled a carrier may well trap itself and hop, which a large polaron's model doesn't describe. At Γ the valence bands are within 0.05 eV of this edge, which a parabola with that conductivity mass wouldn't be, so the holes' values are rough."]}, "run_times": {"this_property": ["r²SCAN DFPT Γ-point phonons, permittivity and Born charges with their ground state (16 atoms, 45 k-points, further k-points of its own for the field's response): 56 s on 16 vCPUs (Intel Xeon).", "r²SCAN single point with band energies, 2 runs (16 atoms, 45 k-points): 6 s (bands at 105 k-points) and 30 s (bands at 197 k-points) on 16 vCPUs.", "r²SCAN single point with band energies (16 atoms, 45 k-points, bands at 1 k-point): 10 s on 4 vCPUs (Intel Xeon).", "Together these used 25 vCPU-minutes."]}}